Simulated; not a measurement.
{"formula": "Ti11Ni4", "space_group": "P4_2/mnm", "property": "orbital make-up of the electronic states", "method": {"name": "r²SCAN, with Löwdin's projections of the states", "program": "our DFT code", "known_error": "In our tests on 61 crystals, our DFT code and VASP agreed within 0.05 eV on a centre and 1 point on a share nine times in ten, but another choice of orbitals often changes a share by 10 to 60% of itself, and typically moves a centre by 0.1 eV, or by 0.3 for an early metal's d and 0.7 for a metal's p."}, "notes": ["Our DFT code projects the states on free atoms' orbitals, made orthogonal by Löwdin's method, and our own script averages over energy, so counts and shares are approximate.", "A shell's centre is the mean energy of the middle 80% of its filled states, over all its element's atoms, and its marks are the means around their 10% and 90% points. Its count includes its share of the bonds, so a formally empty shell has one too.", "Energies are from the Fermi level, and states are counted down to −12 eV, or −17 for Ti 3d. A shell may have gaps between its marks, so its centre is a mean and needn't be a level. Weight in a distant band can pull a mark far out, and the centre too.", "Densities of states are of both spins, and are converged to about 5%, except beside narrow peaks and in dips. Those at the Fermi level are averaged over about 0.1 eV, so beside a steep edge they take in its tail.", "The rest of the states lies in shells that aren't named, such as most elements' outer s, or in no orbital, as between the atoms. Most metals' empty p shells aren't projected on, so their neighbours' counts and shares take in part of that weight."], "caution": "The crystal's structure or ground state is in some doubt; see the notes after the results.", "values": {"filled_shells": {"Ti 3d": {"electrons_per_atom": 3.0, "centre_eV": -1.39, "lower_mark_eV": -3.3, "upper_mark_eV": -0.3}, "Ni 3d": {"electrons_per_atom": 8.8, "centre_eV": -2.36, "lower_mark_eV": -3.2, "upper_mark_eV": -1.3}}, "states_at_the_fermi_level_per_eV_per_atom": 0.86, "mean_states_per_eV_per_atom_in_ranges_from_the_fermi_level": {"−1.5 to 0 eV": 1.28, "−0.3 to 0 eV": 0.99, "0 to 0.3 eV": 0.8, "0 to 1.5 eV": 1.16}, "shares_at_the_fermi_level_percent": {"Ti 3d": 77, "Ni 3d": 10, "the rest": 13}, "states_at_the_fermi_level_per_eV_per_atom_of_its_element": {"Ti 3d": 0.91, "Ni 3d": 0.34}}, "structure": {"cell": {"a": 9.46, "c": 4.961}, "sites": [["Ti", "2a", 0, 0, 0], ["Ti", "4f", 0.3961, 0.3961, 0], ["Ti", "8i", 0.1265, 0.4634, 0], ["Ti", "8j", 0.1926, 0.1926, 0.2602], ["Ni", "8i", 0.0606, 0.7436, 0]], "relaxed_in": "r²SCAN", "starting_structure": "a calculated one from the Open Quantum Materials Database"}, "ground_state": {"method": "r²SCAN", "program": "our DFT code", "energy_above_hull_meV_per_atom": 5, "magnetic_order": "antiferromagnetic", "kind_of_order_is_decided_in_this_method": false}, "notes_on_the_results": {"notes": ["Within 1.5 eV of the Fermi level the density of states, per eV and atom and averaged over about 0.1 eV, is highest (1.84) at −0.75 eV. It stays above half of that from −1.48 to −0.08 eV. Within 1.5 eV of the Fermi level it is lowest (0.79) at +0.15 eV.", "The remaining notes are on the crystal's structure and ground state.", "The magnetic order is undecided, since the lowest states are too close to rank with confidence. DFT often gives a metal weak moments that the real one lacks, so this one's may not be real."]}, "run_times": {"this_property": ["Our DFT code, r²SCAN single point with density of states (30 atoms, 112 k-points, 637-point k-mesh for the density of states, spin-polarised): 5.9 min on 16 vCPUs (Intel Xeon)."]}}